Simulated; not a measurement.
{"formula": "V4Ni5Rh4", "space_group": "I4/m", "property": "orbital make-up of the electronic states", "method": {"name": "r²SCAN, with Löwdin's projections of the states", "program": "our DFT code", "known_error": "In our tests on 61 crystals, our DFT code and VASP agreed within 0.05 eV on a centre and 1 point on a share nine times in ten, but another choice of orbitals often changes a share by 10 to 60% of itself, and typically moves a centre by 0.1 eV, or by 0.3 for an early metal's d and 0.7 for a metal's p."}, "notes": ["Our DFT code projects the states on free atoms' orbitals, made orthogonal by Löwdin's method, and our own script averages over energy, so counts and shares are approximate.", "A shell's centre is the mean energy of the middle 80% of its filled states, over all its element's atoms, and its marks are the means around their 10% and 90% points. Its count includes its share of the bonds, so a formally empty shell has one too.", "Energies are from the Fermi level, and states are counted down to −12 eV, or −17 for V 3d. A shell may have gaps between its marks, so its centre is a mean and needn't be a level. Weight in a distant band can pull a mark far out, and the centre too.", "Densities of states are of both spins, and are converged to about 5%, except beside narrow peaks and in dips. Those at the Fermi level are averaged over about 0.1 eV, so beside a steep edge they take in its tail.", "The rest of the states lies in shells that aren't named, such as most elements' outer s, or in no orbital, as between the atoms. Most metals' empty p shells aren't projected on, so their neighbours' counts and shares take in part of that weight."], "structure": {"cell": {"a": 9.293, "c": 3.718}, "sites": [["V", "8h", 0.1343, 0.2293, 0], ["Ni", "2a", 0, 0, 0], ["Ni", "8h", 0.3197, 0.4533, 0], ["Rh", "8h", 0.0978, 0.6291, 0]], "relaxed_in": "r²SCAN", "starting_structure": "a calculated one from the Alexandria database"}, "values": {"filled_shells": {"V 3d": {"electrons_per_atom": 3.8, "centre_eV": -2.67, "lower_mark_eV": -5.0, "upper_mark_eV": -0.4}, "Ni 3d": {"electrons_per_atom": 8.8, "centre_eV": -2.34, "lower_mark_eV": -4.1, "upper_mark_eV": -0.9}, "Rh 4d": {"electrons_per_atom": 8.2, "centre_eV": -3.37, "lower_mark_eV": -5.2, "upper_mark_eV": -1.2}}, "states_at_the_fermi_level_per_eV_per_atom": 0.99, "mean_states_per_eV_per_atom_in_ranges_from_the_fermi_level": {"−1.5 to 0 eV": 1.09, "−0.3 to 0 eV": 0.7, "0 to 0.3 eV": 1.01, "0 to 1.5 eV": 1.28}, "shares_at_the_fermi_level_percent": {"V 3d": 46, "Ni 3d": 29, "Rh 4d": 16, "the rest": 9}, "states_at_the_fermi_level_per_eV_per_atom_of_its_element": {"V 3d": 1.46, "Ni 3d": 0.75, "Rh 4d": 0.51}}, "ground_state": {"method": "r²SCAN", "program": "our DFT code", "energy_above_hull_meV_per_atom": 72, "magnetic_order": "none"}, "notes_on_the_results": {"notes": ["Within 1.5 eV of the Fermi level the density of states, per eV and atom and averaged over about 0.1 eV, is highest (1.71) at −1.30 eV. Within 1.5 eV of the Fermi level it is lowest (0.57) at −0.25 eV."]}, "run_times": {"this_property": ["Our DFT code, r²SCAN single point with density of states (13 atoms, 10×10×10 k-mesh, 19×19×19 k-mesh for the density of states): 2.0 min on 16 vCPUs (Intel Xeon)."]}}